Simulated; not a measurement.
{"formula": "SbAsSe3", "space_group": "Pnma", "property": "point defect", "of": {"defect": "Sn on As's site"}, "method": {"name": "r²SCAN+rVV10 supercell at one k-point, searched from several starting structures in PBEsol, corrected for its size, and set against HSE06's band edges", "program": "VASP 6.6.1, with our DFT code for the band edges and the permittivity, and pydefect 0.10.1 for the correction"}, "notes": ["Charges from +1 to −1 were calculated, in a supercell of 60 atoms whose images lie 9.6 Å apart. There, at one mean-value k-point, away from Γ, VASP relaxed nine defect structures with PBEsol, and then, with r²SCAN+rVV10, the best at each charge that the defect held. A relaxation stops, often at its first step in the second functional, once it is predicted to gain under 4 meV more in the first or 8 meV in the second, and that gain is counted. One that runs out of steps may have up to 50 meV left. The size correction (after Kumagai and Oba) uses a static permittivity of 23 to 132 by axis.", "Only the nearest neighbours are listed, so longer bonds may be left out.", "The remaining notes are on the crystal's structure and ground state.", "Without spin–orbit coupling, a narrow gap in r²SCAN+rVV10 of a compound of Sb, Te, Hg or Tl can be too wide as well as too narrow."], "values": {"host_band_gap_eV": 0.93, "stable_charges": [1, -1], "further_charges_may_be_stable": true, "transition_levels": [{"charges": "+1/-1", "above_valence_band_eV": 0.72, "below_conduction_band_eV": 0.21}], "formation_energy_with_fermi_level_at_valence_band_top_eV": {"+1": -0.35, "0": 0.4, "-1": 1.09}, "formation_energy_with_fermi_level_in_mid_gap_eV": 0.11, "growth_for_these_energies": {"favours_the_defect": "most", "chemical_potentials_from_elements_at_0_K_eV": {"Sn": -0.87, "As": 0.0}, "in_equilibrium_with": ["the phases into which the crystal would decompose, in its place", "elemental As", "solid As₂Se₃ from the Materials Project", "solid SnSe₂ from the Materials Project"]}, "capture_of_a_carrier": {"charge_before": -1, "captures": "hole", "zero_phonon_line_eV": 0.69, "relaxation_energy_eV": 0.19, "mean_phonon_energy_meV": 17, "huang_rhys_factor": 11.1, "classical_barrier_to_nonradiative_capture_eV": 0.34, "emission_peak_if_radiative_eV": 0.5, "emission_width_at_300_K_eV": 0.24}}, "structure": {"cell": {"a": 9.62, "b": 3.872, "c": 13.866}, "sites": [["Sb", "4c", 0.0293, 0.25, 0.1361], ["As", "4c", 0.1468, 0.25, 0.555], ["Se", "4c", 0.1656, 0.25, 0.9725], ["Se", "4c", 0.2991, 0.25, 0.7099], ["Se", "4c", 0.5023, 0.25, 0.1199]], "relaxed_in": "r²SCAN+rVV10", "starting_structure": "a calculated one from the Alexandria database"}, "ground_state": {"method": "r²SCAN+rVV10", "program": "our DFT code", "energy_above_hull_meV_per_atom": 14, "magnetic_order": "none"}, "notes_on_the_results": {"notes": ["Aligned by the mean electrostatic potential, HSE06's valence-band top lies 0.14 eV below r²SCAN+rVV10's, and its conduction-band bottom 0.14 eV above r²SCAN+rVV10's, whose gap is 0.65 eV with the supercell's settings. These values leave out spin–orbit coupling, which narrows the ground state's gap by 0.03 eV. Unless it is said below, a deep level stays put while those edges move, so its depth changes by that edge's shift.", "The level (+1/−1) takes more than one electron at once, but there the charge 0 lies 0.03 eV higher, so near that a negative U isn't shown.", "At a charge of −1, it has 6 Se at 2.80 to 2.99 Å, where As had 6 Se at 2.57 to 2.88 Å. At a charge of +1, it has 6 Se at 2.66 to 2.82 Å, where As had 6 Se at 2.57 to 2.88 Å.", "These energies put the crystal 14 meV per atom above its competing phases of other formulas, which is within the functional's error, so it is taken as level with them, which narrows the chemical potentials' range or fixes them.", "At a charge of −1 the defect can capture a hole from the valence-band top, which frees 0.69 eV. The atoms then move, by 2.5 amu^½ Å in mass-weighted distance, and give 0.19 eV to phonons, so the emission peaks at 0.50 eV. Of that relaxation, 0.07 eV is the correction for the cell's size, mostly for the ions' polarisation beyond it. The motion and its forces are only those within the cell. By the forces that set off that motion, the phonons' mean energy is 17 meV, and so the Huang–Rhys factor is 11. That makes the band 0.13 eV wide at half its height in the cold, and 0.24 eV at 300 K. The two states' parabolas cross 0.34 eV up, which is the classical barrier to capture without light. Any error in HSE06's gap passes into these energies. This capture is at the level (0/−1), 0.69 eV above the valence-band top and 0.24 eV below the conduction-band bottom. That isn't among the levels above, since the state at a charge of 0 misses being stable by 0.03 eV where it comes nearest. In that state, with one unpaired electron, it has 6 Se at 2.72 to 2.91 Å, where As had 6 Se at 2.57 to 2.88 Å. Stiff modes rule the phonons' mean energy, so the Huang–Rhys factor is a lower bound. In our tests in GaN, this method's emission peaks were 0.15 to 0.9 eV too low.", "With the Fermi level less than 0.35 eV above the valence-band top its energy is below zero, so it would form until it had pushed the Fermi level back."], "on_the_method": {"known_error": "Twenty donors' levels were 0.15 eV from measured ones on average, but the seven deeper than 0.1 eV were 0.4 off and the worst 1.4; formation energies were 0.5 eV off for Schottky and Frenkel pairs, nearly all in halides, and a like calculation of neutral oxygen vacancies was 0.8 eV off."}}, "run_times": {"this_property": ["Our DFT code, r²SCAN single point, 2 runs (20 atoms): 14 s (20 k-points) and 42 s (72 k-points) on 4 vCPUs.", "Our DFT code, r²SCAN single point with band energies (20 atoms, 48 k-points, bands at 75 k-points): 3 s on one H100 GPU.", "Our DFT code, r²SCAN single point with band energies, 4 runs (20 atoms, 48 k-points): from 17 s (bands at 17 k-points) to 67 s (bands at 24 k-points) on 4 vCPUs, summing to 2.1 min.", "Our DFT code, HSE06 single point with band energies (20 atoms, 32 k-points, bands at 9 k-points): 10 min on 32 vCPUs (Intel Xeon).", "Our DFT code, r²SCAN single point with band energies (20 atoms, 48 k-points, bands at 4 k-points): 35 s on 4 vCPUs (Intel Xeon 6975P-C).", "Our DFT code, r²SCAN DFPT Γ-point phonons, permittivity and Born charges with their ground state (20 atoms, 72 k-points, further k-points of its own for the field's response): 14 s on one H100 GPU.", "pydefect, finite-size charge corrections, 9 runs: 2 to 3 s each on 4 vCPUs (AMD EPYC), summing to 24 s.", "Its runs, timed or not, include those on the perfect crystal, and any on an element, but not those behind its hull of competing phases."]}}